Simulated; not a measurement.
{"formula": "La6MgNi2", "space_group": "Immm", "property": "plasma frequency and Fermi velocity", "method": {"name": "r²SCAN", "program": "The DFT code and BoltzTraP2 26.3.1", "known_error": "In our tests on 28 metals, its plasma frequencies missed the measured ones by 13% in the median and were mostly too high, most of all in the magnets Fe and FeSn, at 1.7 and 2.6 times the measured."}, "notes": ["BoltzTraP2 interpolated the bands from 1148 irreducible k-points. The sums over the Fermi surface are at 300 K, without spin–orbit coupling. The plasma frequency is Drude's, unscreened. All electrons are taken to have one mean free path λ, which isn't calculated. Correlations that make electrons heavier are left out."], "values": {"plasma_frequency_eV": 1.95, "rms_fermi_velocity_1e5_m_per_s": 2.28, "resistivity_times_mean_free_path_1e-16_ohm_m2": 32.0, "lowest_plasma_frequency_eV": 1.85, "highest_plasma_frequency_eV": 2.13, "resistivity_times_mean_free_path_along_best_axis_1e-16_ohm_m2": 26.8, "resistivity_times_mean_free_path_along_worst_axis_1e-16_ohm_m2": 35.5}, "structure": {"cell": {"a": 9.591, "b": 10.528, "c": 10.698}, "sites": [["La", "8l", 0, 0.201, 0.2255], ["La", "8m", 0.3149, 0, 0.3292], ["La", "8n", 0.2987, 0.1726, 0], ["Mg", "2a", 0, 0, 0], ["Mg", "2c", 0.5, 0.5, 0], ["Ni", "4g", 0, 0.2847, 0], ["Ni", "4j", 0.5, 0, 0.1345]], "relaxed_in": "r²SCAN", "starting_structure": "a calculated one from the Alexandria database"}, "ground_state": {"method": "r²SCAN", "program": "dft", "energy_above_hull_meV_per_atom": 19, "magnetic_order": "none"}, "notes_on_the_results": {"notes": ["The plasma frequency is 2.13 eV along a, 1.87 along c and 1.85 along b, with a root mean square of 1.95. On their own k-mesh, these sums have 0.84 states per eV and atom at the Fermi level.", "The resistivity times λ is 26.8 × 10⁻¹⁶ Ω m² along a, 35.3 along c and 35.5 along b, with a harmonic mean of 32.0."]}, "run_times": {"this_property": ["r²SCAN single point with band energies, 10 runs (18 atoms, 96 k-points): from 29 s (bands at 30 k-points) to 3.1 min (bands at 574 k-points) on 16 vCPUs, summing to 15 min.", "BoltzTraP2, band interpolation and Boltzmann transport, 5 runs (18 atoms, 12 bands): from 4 s (30 irreducible k-points) to 14 s (1,148 irreducible k-points) on 4 vCPUs (AMD EPYC), summing to 34 s.", "Together these used 4.0 vCPU-hours."]}}